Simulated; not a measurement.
{"formula": "YbZrAs2", "space_group": "R-3m", "property": "relaxed structure and formation energy", "method": {"name": "r²SCAN", "program": "our DFT code", "known_error": "On compounds other than oxides and halides in our tests, it missed measured formation enthalpies by 0.06 eV per atom and volumes by 1.6% on average. Its competing phases and elements may have used any of our builds. Put on one zero, their energies agreed within 0.13 meV per atom in nine of ten, but about one magnetic run in fifty ended in another state."}, "notes": ["A learned potential took the relaxation's first steps, and DFT finished it. No distortion of lower symmetry was looked for, except any that an order of spins or orbitals brings, so the crystal may be unstable against one.", "The hull is built from a list of measured and predicted phases of these elements, in the same method. Most of those were relaxed by a learned potential and then loosely by DFT, which in a few left the potential's cell as it was.", "In our tests the cohesive energies of 22 transition metals missed by 0.4 eV per atom on average, and a compound carries its elements' errors in proportion.", "The states at the Fermi level are averaged over about 0.1 eV.", "Our list of phases has no other structure of this formula, so none was compared.", "r²SCAN binds trivalent Yb too weakly, by about 0.6 eV for each Yb atom beyond its usual error, and divalent YbCl₂ by 0.4, in our tests against measurement. It also puts Yb's filled 4f levels too high, which narrows the gap of a compound of divalent Yb or closes it."], "values": {"formation_energy_eV_per_atom": -1.507, "energy_above_hull_meV_per_atom": 0, "cohesive_energy_eV_per_atom": 4.87, "band_gap_eV": 0.0, "states_at_fermi_level_per_eV_per_atom": 0.38, "unenhanced_sommerfeld_coefficient_mJ_per_K2_per_mol_of_atoms": 0.9, "density_g_per_cm3": 7.79, "volume_Å3_per_atom": 22.08, "magnetic_order": "none", "formation_energy_with_spin_orbit_eV_per_atom": -1.52, "band_gap_with_spin_orbit_eV": 0.0, "states_at_fermi_level_with_spin_orbit_per_eV_per_atom": null, "dimensions_of_bonding": 3, "is_polar": false, "nearest_neighbours_Å": {"Zr–As": 2.75, "Yb–As": 2.86}, "neighbours": {"Yb": "6 As at 2.86 Å [YbAs₆ octahedron]", "Zr": "6 As at 2.75 Å [ZrAs₆ octahedron]", "As": "3 Zr at 2.75 Å and 3 Yb at 2.86 Å"}, "shortest_distances_of_other_pairs_Å": {"Yb–Yb": 3.94, "Zr–Zr": 3.94, "Yb–Zr": 4.0}, "lowest_mixture_of_other_formulas": [{"formula": "ZrAs", "space_group": "P6_3/mmc", "share_of_atoms": 0.5, "formation_energy_eV_per_atom": -1.332, "structure_is_from": "the Materials Project"}, {"formula": "YbAs", "space_group": "P6_3/mmc", "share_of_atoms": 0.5, "formation_energy_eV_per_atom": -1.408, "structure_is_by_analogy": true}], "energy_above_that_mixture_meV_per_atom": -137}, "structure": {"cell": {"a": 3.94, "c": 19.704}, "sites": [["Yb", "3a", 0, 0, 0], ["Zr", "3b", 0, 0, 0.5], ["As", "6c", 0, 0, 0.2454]], "relaxed_in": "r²SCAN", "before_relaxation": {"source": "a guess, made by putting other elements into another crystal's structure, and relaxing or resizing it with learned potentials", "space_group": "R-3m", "cell": {"a": 3.91, "c": 19.901}, "sites": [["Yb", "3a", 0, 0, 0], ["Zr", "3b", 0, 0, 0.5], ["As", "6c", 0, 0, 0.2455]]}}, "notes_on_the_results": {"notes": ["The values with spin–orbit coupling rest on a further run, with no atom moved. All the others leave it out. In our tests on six compounds, our DFT code and VASP differed by 0.01 eV per atom on average in the coupling's effect on the formation energy. The states vary steeply with energy near the Fermi level, so their average can be far from the density at that level itself.", "Through its 6 As, Yb shares edges with 6 Yb and 6 Zr, and corners with 6 Zr. Through its 6 As, Zr shares edges with 6 Yb and 6 Zr, and corners with 6 Yb.", "The formation energy is relative to fcc Yb, ω-Zr (lower in r²SCAN than its usual form) and black As (not its usual form).", "The YbAs in the mixture lies 5 meV per atom below a measured form, which is in space group Fm-3m (COD 9008770).", "The relaxed crystal is itself among the listed phases, one built by analogy with a form of CaZrAs₂.", "No lower state came from starting with parallel or opposed spins. The first, coarse run had moments, which died in the relaxation."]}, "run_times": {"relaxation_and_ground_state": ["The learned potential PET-MAD, first guess at the structure, which DFT may not use (4 atoms): 11 s on 4 vCPUs (AMD EPYC).", "Our DFT code, r²SCAN single point, 7 runs: from 5 s (4 atoms, 392 k-points, light settings) to 38 s (8 atoms, 196 k-points, spin-polarised, light settings) on 4 vCPUs (Intel Xeon), summing to 1.7 min.", "Our DFT code, r²SCAN relaxation, 3 runs (4 atoms): from 5 s (500 k-points, spin-polarised, 5 steps) to 19 s (2,916 k-points, 4 steps) on 16 vCPUs, summing to 35 s.", "Our DFT code, r²SCAN single point (4 atoms, 392 k-points, spin-polarised, light settings): 18 s on 4 vCPUs (Intel Xeon).", "Our DFT code, r²SCAN single point with band energies (4 atoms, 500 k-points, bands at 266 k-points): 10 s on 4 vCPUs (Intel Xeon).", "Our DFT code, r²SCAN single point with density of states (4 atoms, 1,728 k-points): 18 s on 4 vCPUs (Intel Xeon).", "Our DFT code, r²SCAN+SOC single point with density of states (4 atoms, 1,728 k-points): 67 s on 16 vCPUs (Intel Xeon).", "Together these used 38 vCPU-minutes."]}}